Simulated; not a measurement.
{"formula": "Dy2O3", "space_group": "C2/m", "property": "a calculation that gave no result", "of": {"calculation": "a search for hops in a learned potential", "settings": {"ion": "O", "by": "vacancy"}}, "method": {"name": "a search for hops in a learned potential, for the crystal as relaxed in r²SCAN", "program": "UPET 0.3.1, and our DFT code"}, "notes": ["The remaining notes are on the crystal's structure and ground state.", "Dy is calculated as trivalent, with its 4f electrons held in the core, so their moment and levels are left out. Its PAW file is pslibrary's, regenerated with an added f projector that was set by agreement with VASP.", "The gap in r²SCAN is usually too narrow, but the 4f levels that are left out, above all Pr's and Tb's, can really lie inside a wide gap, and make the real one narrower still."], "caution": "The crystal's structure or ground state is in some doubt; see the notes after the results.", "structure": {"cell": {"a": 13.91, "b": 3.486, "c": 8.596, "beta": 100.07}, "sites": [["Dy", "4i", 0.135, 0, 0.487], ["Dy", "4i", 0.1907, 0, 0.1373], ["Dy", "4i", 0.4669, 0, 0.1869], ["O", "2a", 0, 0, 0], ["O", "4i", 0.0287, 0, 0.6564], ["O", "4i", 0.2941, 0, 0.3764], ["O", "4i", 0.3251, 0, 0.0299], ["O", "4i", 0.3721, 0, 0.7175]], "relaxed_in": "r²SCAN", "starting_structure": "a calculated one from the Open Quantum Materials Database"}, "ground_state": {"method": "r²SCAN", "program": "our DFT code", "energy_above_hull_meV_per_atom": 27, "magnetic_order_without_4f_moments": "none"}, "notes_on_the_results": {"notes": ["No barrier is given for O by vacancies, since the search in the learned potential failed to reach the saddle of a hop that may decide the barrier. So DFT had no sound path to calculate. The search ran in the learned potential PET-OMat, in a supercell of 45 atoms that repeats every 8.6 Å, with the crystal's lattice held. The vacancy and its saddles were then relaxed again in a cell of 315 atoms (17.2 Å), whose energies are given. The potential has no notion of charge. The vacancy is lowest at O2. It is 0.12 eV higher at O4, 0.25 eV higher at O3, 0.26 eV higher at O5 and 0.42 eV higher at O1. Energies are counted from the vacancy's lowest form. The vacancy's lowest hops are one from O2 to O2, of 2.67 Å in the ac plane, with its saddle at 0.64 eV (1.51 in the smaller cell); one from O5 to O3, of 2.89 Å, at 0.82 eV (1.66 in the smaller cell); one from O2 to O1, of 3.05 Å in the ac plane, at 0.86 eV (2.20 in the smaller cell); one from O4 to O1, of 3.04 Å, at 0.90 eV (1.70 in the smaller cell); one from O2 to O3, of 3.07 Å, at 0.94 eV (1.82 in the smaller cell). Of 22 candidate hops, 16 were followed to a saddle. As the potential relaxes them, without DFT, the hops that it followed to a saddle cross the crystal along b at 0.82 eV, which fails a check and may be far off. That figure doesn't count as a value. Halfway along, and roughly relaxed by the potential in the smaller cell, one hop whose saddle wasn't reached lies at 1.36 eV. The search broke down there, so that is no result. Its band had its highest image at 1.48 eV when given up, which is no result either. Every barrier, place, length and energy here, but the perfect crystal's, comes from structures that the learned potential relaxed and DFT didn't. Fixed settings of the search for hops, unless a run says otherwise: BFGS relaxes the defect's forms to 0.015 eV/Å or for 150 steps, whichever comes first. Each hop is first relaxed halfway along, in up to 5 of the roomiest ways past the atoms in between. Only hops that may bear on a barrier, and a few more, get a band, by one of those ways. Another way gets one only if its middle lies below that band's top, so a lower way can be missed. A band starts with 5 to 9 images between its ends, and has springs of 1 eV/Å² and the improved tangent. FIRE moves it to 0.3 eV/Å or for 25 steps, and then, with its top image climbing and looser limits for the others, to 0.04 eV/Å or for 80 steps. A band that passes a resting place is split there. A top image that hasn't settled is then moved on its own, by BFGS. A hop is given up if its ends relax to other places, if over 0.12 eV/Å is left on its top image, or if an atom jumps over 2.2 Å between images. In a larger cell BFGS relaxes each form and saddle to 0.01 eV/Å or for 110 steps, with a saddle kept from moving along its band. Any band still running 120 minutes into the search is stopped, and so is any relaxation at 180 minutes. Within one search, any second potential only recalculates the energies, with no atom moved, and its figures aren't given here.", "The remaining notes are on the crystal's structure and ground state.", "The crystal lies 27 meV per atom above another structure of this formula, one from the Materials Project in space group Ia-3."]}, "run_times": {"this_calculation": ["The learned potential PET-OMat, relaxations and nudged elastic bands for a vacancy's hops, then single points of the smaller cell in MACE-MPA-0 (44 atoms, at least 16 paths, minima and saddles relaxed again with 314 atoms): 9.3 min on 16 vCPUs (Intel Xeon)."]}}